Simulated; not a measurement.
{"formula": "ZrOsSi", "space_group": "Pnma", "property": "plasma frequency and Fermi velocity", "method": {"name": "r²SCAN", "program": "The DFT code and BoltzTraP2 26.3.1", "known_error": "In our tests on 28 metals, its plasma frequencies missed the measured ones by 13% in the median and were mostly too high, most of all in the magnets Fe and FeSn, at 1.7 and 2.6 times the measured."}, "notes": ["BoltzTraP2 interpolated the bands from 1232 irreducible k-points. The sums over the Fermi surface are at 300 K, without spin–orbit coupling. The plasma frequency is Drude's, unscreened. All electrons are taken to have one mean free path λ, which isn't calculated. Correlations that make electrons heavier are left out."], "caution": "Some of these results are doubtful; see the notes after them.", "structure": {"cell": {"a": 6.44, "b": 4.071, "c": 7.41}, "sites": [["Zr", "4c", 0.0083, 0.25, 0.1857], ["Os", "4c", 0.1616, 0.25, 0.5588], ["Si", "4c", 0.2896, 0.25, 0.8794]], "relaxed_in": "r²SCAN", "starting_structure": "a calculated one from the Materials Project"}, "values": {"plasma_frequency_eV": 0.94, "rms_fermi_velocity_1e5_m_per_s": 2.21, "resistivity_times_mean_free_path_1e-16_ohm_m2": 144, "lowest_plasma_frequency_eV": 0.79, "highest_plasma_frequency_eV": 1.16, "resistivity_times_mean_free_path_along_best_axis_1e-16_ohm_m2": 132, "resistivity_times_mean_free_path_along_worst_axis_1e-16_ohm_m2": 155}, "ground_state": {"method": "r²SCAN", "program": "dft", "energy_above_hull_meV_per_atom": 5, "magnetic_order": "none"}, "notes_on_the_results": {"notes": ["The plasma frequency is 1.16 eV along c, 0.81 along b and 0.79 along a, with a root mean square of 0.94. On their own k-mesh, these sums have 0.11 states per eV and atom at the Fermi level.", "The resistivity times λ is 132 × 10⁻¹⁶ Ω m² along c, 147 along b and 155 along a, with a harmonic mean of 144.", "In this method it has few carriers, whose number rests on a slight overlap of the bands, so these figures are only rough.", "The remaining notes are on the crystal's structure and ground state.", "The crystal lies 5 meV per atom above another structure of this formula, one built by analogy with a form of HfOsSi, in space group Ima2."]}, "run_times": {"this_property": ["r²SCAN single point with band energies, 7 runs (12 atoms, 224 k-points): from 10 s (bands at 320 k-points) to 31 s (bands at 1,232 k-points) on 16 vCPUs (AMD EPYC), summing to 1.8 min.", "BoltzTraP2, band interpolation and Boltzmann transport, 4 runs (12 atoms, 6 bands): from 3 s (81 irreducible k-points) to 8 s (1,232 irreducible k-points) on 4 vCPUs (Intel Xeon), summing to 17 s.", "Together these used 30 vCPU-minutes."]}}